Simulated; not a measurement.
{"formula": "Na2LiAs", "space_group": "P6_3/mmc", "property": "effective masses", "method": {"name": "r²SCAN without spin–orbit coupling or phonons, as the bare bands' conductivity masses, averaged over each edge's carriers at 300 K", "program": "The DFT code and BoltzTraP2 26.3.1", "known_error": "In our tests against HSE06 with spin–orbit coupling, r²SCAN's mean masses were 8% off for the electrons of 12 semiconductors and 13% off for the holes of nine, which were mostly too light."}, "notes": ["A carrier's mass is the harmonic mean over directions.", "The distance to the next band is the least at one k-point, among the states within 0.1 eV of the edge.", "Spin–orbit coupling splits a degenerate valence top, and can make the holes' density-of-states mass lighter."], "values": {"electron_mass_mₑ": 0.16, "electron_masses_by_direction_mₑ": {"in the ab plane": 0.18, "along c": 0.13}, "electron_density_of_states_mass_mₑ": 0.15, "effective_density_of_conduction_states_at_300_K_per_cm3": 1.5e+18, "conduction_bottom_at": "Γ", "distance_to_the_next_conduction_band_eV": 2.48, "hole_mass_mₑ": 1.1, "hole_masses_by_direction_mₑ": {"in the ab plane": 0.75, "along c": 19}, "hole_density_of_states_mass_mₑ": 3.7, "effective_density_of_valence_states_at_300_K_per_cm3": 1.8e+20, "valence_top_at": "Γ", "distance_to_the_next_valence_band_eV": 0.0}, "structure": {"cell": {"a": 4.668, "c": 9.108}, "sites": [["Na", "4f", "1/3", "2/3", 0.5859], ["Li", "2b", 0, 0, 0.25], ["As", "2c", "1/3", "2/3", 0.25]], "relaxed_in": "r²SCAN", "starting_structure": "a calculated one, made by putting other elements into a structure from the Materials Project or the Crystallography Open Database and relaxing it with the learned potential PET-OMat"}, "ground_state": {"method": "r²SCAN", "program": "dft", "energy_above_hull_meV_per_atom": 0, "magnetic_order": "none"}, "notes_on_the_results": {"notes": ["Two bands meet at the valence top, to within 5 meV.", "The remaining notes are on the crystal's structure and ground state.", "At its size, the gap in r²SCAN is typically 20 to 40% too narrow, by our tests, and can be under half the real one."]}, "run_times": {"this_property": ["r²SCAN single point with band energies, 5 runs (8 atoms, 75 k-points): from 4 s (bands at 1 k-point) to 8 s (bands at 79 k-points) on 4 vCPUs (AMD EPYC), summing to 30 s.", "r²SCAN single point with band energies, 2 runs (8 atoms, 75 k-points, bands at 320 k-points): 5 to 6 s each on 16 vCPUs (AMD EPYC).", "BoltzTraP2, band interpolation and Boltzmann transport (8 atoms, 5 bands, 282 irreducible k-points): 24 s on 4 vCPUs (AMD EPYC).", "Together these used 6.5 vCPU-minutes."]}}